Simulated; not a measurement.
{"formula": "Cu2AuF6", "space_group": "C2/c", "property": "magnetic ground state among collinear orders", "method": {"name": "r²SCAN+U (U = 3 eV on Cu)", "program": "dft", "known_error": "It can choose the wrong order, or give one to a crystal that really has none, and on three antiferromagnets of divalent Cu in our tests, r²SCAN with a U made the strongest coupling 1.3 to 1.9 times the measured one. Its competing phases and elements may have used any of our builds. Put on one zero, their energies agreed within 0.13 meV per atom in nine of ten, but about one magnetic run in fifty ended in another state."}, "notes": ["The moments are spins alone, and a site's is that within a sphere whose radius is about 0.4 of its atom's shortest bond.", "The values with spin–orbit coupling rest on a further run, with no atom moved and the spins started along c. All the others leave it out.", "With spin–orbit coupling a gap in r²SCAN+U is usually too narrow, so it needn't be nearer the real one than the gap without.", "Where Cu is beyond divalent, the gap and the moments can be false: r²SCAN with a U gave both to LaCuO₃, whose films are paramagnetic metals (Wang et al., arXiv:2504.07369, 2025)."], "caution": "Some of these results are doubtful; see the notes after them.", "structure": {"cell": {"a": 7.752, "b": 14.477, "c": 4.748, "beta": 90.43}, "sites": [["Cu", "8f", 0.134, 0.0777, 0.5001], ["Au", "4e", 0, 0.3108, 0.25], ["F", "8f", 0.1033, 0.2055, 0.4971], ["F", "8f", 0.1256, 0.4131, 0.4818], ["F", "8f", 0.1188, 0.0581, 1.0039]], "relaxed_in": "r²SCAN+U (U = 3 eV on Cu)", "starting_structure": "a calculated one from the Alexandria database"}, "values": {"magnetic_order": "antiferromagnetic", "kind_of_order_is_decided_in_this_method": true, "net_moment_μB_per_formula_unit": 0.0, "site_moments_μB": {"Cu": [0.74, -0.74], "Au": [0.53, -0.53]}, "with_spin_orbit": {"sizes_of_spin_moments_μB": {"Cu": 0.74, "Au": 0.5}}, "without_it_on_the_same_k_points": {"sizes_of_spin_moments_μB": {"Cu": 0.74, "Au": 0.53}}, "list_of_orders": [{"order": "the ground state's order (spins opposed in all of the Cu–Cu pairs at 3.06 Å, none at 3.14 Å, all of the Au–Cu pairs at 3.47 Å, all at 3.72 Å and none of the Cu–Cu pairs at 4.75 Å)", "energy_meV_per_magnetic_atom": -2.7}, {"order": "spins opposed in half of the Cu–Cu pairs at 3.06 Å, none at 3.14 Å, all of the Au–Cu pairs at 3.47 Å, all at 3.72 Å and all of the Cu–Cu pairs at 4.75 Å", "energy_meV_per_magnetic_atom": -1.4}, {"order": "Au opposed to Cu (spins opposed in none of the Cu–Cu pairs at 3.06 Å, none at 3.14 Å, all of the Au–Cu pairs at 3.47 Å, all at 3.72 Å and none of the Cu–Cu pairs at 4.75 Å)", "energy_meV_per_magnetic_atom": 0}]}, "ground_state": {"method": "r²SCAN+U", "program": "dft", "energy_above_hull_meV_per_atom": 123}, "notes_on_the_results": {"notes": ["By their coarse meshes of k-points, the list's energies can be several meV off.", "The crystal's relaxation moved far from the starting structure.", "Spins are opposed in all of the Cu–Cu pairs at 3.06 Å and in none at 3.14 Å. The pairs that F bridges at over 140° are Au–F–Cu at 3.72 Å (141°), all opposed; and Cu–F–Cu at 4.75 Å (165°), all parallel.", "This is the lowest state found from 28 collinear starts. The list's distances and energies, per Cu or Au atom, are from rougher runs with fewer k-points, on the structure relaxed from parallel spins. With the full k-points, and relaxed only where that promised a gain, this state lies 2.6 meV per Cu or Au atom below the state that parallel spins led to. Relaxing this order promised next to no gain, so its structure is the one to which the parallel start relaxed. Some spins of a parallel start turned over by themselves, so there is no relaxed parallel state to compare with. The list leaves out further states, from +9.3 up.", "The electrons with a U may settle in several states, and this is the lowest that a search found in this cell.", "The ground state's band edges weren't searched for again with spin–orbit coupling, so its gap with that may be too wide.", "The crystal has moments on Au, which has no U, and in our tests on such compounds the gap in r²SCAN+U was typically a third of HSE06's."]}}